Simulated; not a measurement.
{"formula": "KHTeOF4", "space_group": "P2_1", "property": "band gap", "method": {"name": "HSE06, without phonons or spin–orbit coupling, but for the values that name the coupling", "program": "dft"}, "notes": ["The change that spin–orbit coupling makes to the gap is from HSE06 made self-consistent with it.", "Coordinates of k are in the reciprocal axes of the conventional cell."], "caution": "The crystal's structure or ground state is in some doubt; see the notes after the results.", "structure": {"cell": {"a": 4.965, "b": 6.824, "c": 7.575, "beta": 105.94}, "sites": [["K", "2a", 0.1686, 0, 0.2911], ["H", "2a", 0.25, 0.4582, 0.3713], ["Te", "2a", 0.4436, 0.9358, 0.8294], ["O", "2a", 0.4304, 0.393, 0.3844], ["F", "2a", 0.0866, 0.0158, 0.6321], ["F", "2a", 0.1722, 0.3418, 0.0387], ["F", "2a", 0.3389, 0.6509, 0.7809], ["F", "2a", 0.4009, 0.7038, 0.179]], "relaxed_in": "r²SCAN", "starting_structure": "a calculated one from the Materials Project"}, "values": {"band_gap_eV": 6.77, "gap_type": "indirect", "valence_top_at": "zone-boundary point k = (0.5, 0, −0.5)", "conduction_bottom_at": "zone-boundary point k = (0, 0, 0.5)", "least_direct_gap_eV": 6.97, "least_direct_gap_at": "zone-boundary point k = (0.5, 0, 0)", "band_gap_with_spin_orbit_eV": 6.69, "least_direct_gap_with_spin_orbit_eV": 6.88}, "ground_state": {"method": "r²SCAN", "program": "dft", "energy_above_hull_meV_per_atom": 0, "band_gap_eV": 5.83, "band_gap_with_spin_orbit_eV": 5.75, "magnetic_order": "none"}, "notes_on_the_results": {"notes": ["The remaining notes are on the crystal's structure and ground state.", "The crystal's relaxation moved far from the starting structure."], "on_the_method": {"known_error": "In our tests on 19 crystals other than halides to which it gave over 6 eV, HSE06 missed the measured gap, mostly an edge of absorption, by 0.65 eV on average, and was usually too narrow."}}, "run_times": {"this_property": ["HSE06 single point with band energies, 2 runs (16 atoms): 21 s (20 k-points, bands at 4 k-points) and 39 s (24 k-points, bands at 7 k-points) on 16 vCPUs (AMD EPYC).", "HSE06+SOC single point with band energies (16 atoms, 20 k-points, bands at 4 k-points): 2.5 min on 16 vCPUs (AMD EPYC).", "Together these used 55 vCPU-minutes."]}}